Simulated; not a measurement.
{"formula": "Y4ZnAl3", "space_group": "P4/mmm", "property": "Bader charges", "method": {"name": "r²SCAN, with Bader's analysis of the density", "program": "our DFT code", "known_error": "In our tests on over 100 crystals, our DFT code's and VASP's mean charges of an element differed by 0.01 e in the median, and by about 0.3 e at most, in perchlorates, where our DFT code's match a calculation with all the electrons."}, "notes": ["A Bader charge is not an oxidation state: in a salt it's usually smaller, and in an alloy it also counts how the atoms share the space.", "Our own script averages the atoms' charges, and gives any maximum of the density on a bond between two like atoms of a non-metal or metalloid to those atoms.", "Electrons between the atoms, as in an electride, count as an atom's unless the density has a maximum there."], "structure": {"cell": {"a": 3.563, "c": 14.639}, "sites": [["Y", "2g", 0, 0, 0.1204], ["Y", "2g", 0, 0, 0.3735], ["Zn", "1c", 0.5, 0.5, 0], ["Al", "1d", 0.5, 0.5, 0.5], ["Al", "2h", 0.5, 0.5, 0.2459]], "relaxed_in": "r²SCAN", "starting_structure": "a calculated one from the Alexandria database"}, "values": {"mean_charges_e": {"Y": 1.38, "Zn": -1.35, "Al": -1.39}, "mean_basin_volumes_Å3": {"Y": 17.7, "Zn": 26.4, "Al": 29.6}}, "ground_state": {"method": "r²SCAN", "program": "our DFT code", "energy_above_hull_meV_per_atom": 22, "magnetic_order": "none"}, "run_times": {"this_property": ["Our DFT code, r²SCAN single point with Bader charges (8 atoms, 484 k-points): 15 s on 4 vCPUs (AMD EPYC)."]}}